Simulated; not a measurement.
{"formula": "SrGeO3", "space_group": "P2_1/c", "property": "spin–orbit splittings at the band edges", "method": {"name": "r²SCAN with spin–orbit coupling", "program": "dft", "known_error": "In our tests on 11 semiconductors with no atom heavier than tellurium, r²SCAN's split-off energies were typically 5% under the measured ones (in Carrier and Wei, arXiv:cond-mat/0403409), while its gaps are usually too narrow, and its spin splittings have had only one test against measurement (Sakano et al., arXiv:1205.3005)."}, "notes": ["The bands, and so the gap, were made self-consistent with spin–orbit coupling, with no atom moved.", "The crystal has an inversion, which with time reversal keeps every level twofold, so no band's spins are split.", "Coordinates of k are in the reciprocal axes of the conventional cell.", "The remaining notes are on the crystal's structure and ground state.", "The gap in r²SCAN is typically 20 to 30% too narrow, by our tests."], "caution": "The crystal's structure or ground state is in some doubt; see the notes after the results.", "structure": {"cell": {"a": 6.873, "b": 5.049, "c": 10.247, "beta": 117.75}, "sites": [["Sr", "4e", 0.2163, 0.2378, 0.137], ["Ge", "4e", 0.4096, 0.7502, 0.498], ["O", "4e", 0.1763, 0.7419, 0.0245], ["O", "4e", 0.3402, 0.0646, 0.8846], ["O", "4e", 0.4525, 0.5509, 0.8683]], "relaxed_in": "r²SCAN", "starting_structure": "a calculated one from the Alexandria database"}, "values": {"r²SCAN_gap_without_the_coupling_eV": 4.1, "r²SCAN_gap_with_the_coupling_eV": 4.1, "valence_top_at": "near k = (0.46, 0, −0.54)", "conduction_bottom_at": "Γ", "valence_spin_splitting_meV": 0, "valence_spin_splitting_coefficient_α_eV_Å": 0, "conduction_spin_splitting_meV": 0, "conduction_spin_splitting_coefficient_α_eV_Å": 0}, "measured": ["Measured on SrGeO3 (cubic perovskite, Pm-3m): band gap 2.7 eV."], "ground_state": {"method": "r²SCAN", "program": "dft", "energy_above_hull_meV_per_atom": 79, "magnetic_order": "none"}, "notes_on_the_results": {"notes": ["Without the coupling, neither edge is a threefold level that lies clear of the other bands, so no split-off energy is given.", "The remaining notes are on the crystal's structure and ground state.", "The crystal lies 79 meV per atom above another structure of this formula, a measured one (COD 1530475) in space group P-1."]}, "run_times": {"this_property": ["r²SCAN+SOC single point with band energies (20 atoms, 36 k-points, with a search for the band edges over many further k-points): 20 s on 16 vCPUs (AMD EPYC)."]}}